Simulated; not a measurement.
{"material": "amorphous SiO₂/largely crystalline HfO₂ with an oxide layer of 75% Th and 25% Ge", "family": "dipole layers between amorphous silica and largely crystalline hafnia", "design": {"dopant": "Ge", "codopant": "Th", "share": 75}, "added_cations_1e14_per_cm2": {"Ge": 1.81, "Th": 5.44}, "method": "Learned potentials made this structure. NEP89 quenched the two films, and PET-MAD relaxed them, and then, with every mass set to 25 u, melted the middle of the stack at 5000 K, held it at 3200 K for 4.5 ps, cooled it to 1400 K in 9 ps and then to 100 K, and relaxed it. r²SCAN at 500 eV (PAW, Γ point, dipole correction) then relaxed it for up to 12 steps, towards 0.12 eV/Å. Atoms tagged 0 stayed where the potentials put them, and those tagged 2 moved as one body. The undoped stacks' and crystalline oxides' values were calculated beforehand in the DFT code, with the same PAW files. A threshold shift is the vacuum step of a blank, which is the same stack with a layer of HfO₂, less this stack's.", "check_against_measurements": "This method missed its check: for six elements, differences between mean shifts were 0.32 V off, where 0.25 was allowed and predicting no change gives 0.44. That supports a large change's direction, and not its size. The other quantities are unchecked. No measured shift was compared for Ge. No measured shift was compared for Th.", "limits": "There is no silicon channel, gate metal or fixed charge, and the layer was put at the interface by hand. The potentials have no explicit long-range electrostatics. PET-MAD's energies favour large dipoles more than r²SCAN's do, so it probably exaggerates differences between layers. The slab's free faces can set its gap. The melt's height is fixed by an assumed volume for each oxide, which the added thickness mostly repeats.", "note": "This is one small glass. Its step scatters from glass to glass by 0.6 to 1.2 V, depending on the layer, so only the mean of many is a prediction. A state's shares are as the DFT code divides it among the atoms, and another division would give other shares.", "zero_of_the_shifts": "The blank only adds HfO₂ to HfO₂, which should shift nothing, yet its vacuum step lies 0.26 ± 0.05 V from that of the stack with no layer, for an unknown cause. So the zero of these shifts is unsure by about that much, and those from the blank were mostly more negative than the measured ones.", "threshold_shift_of_all_cells_V": {"mean": -0.305, "standard_error": 0.062, "cells": 126, "mean_from_the_stack_with_no_layer": -0.036}, "r2SCAN": {"vacuum_step_hafnia_less_silica_eV": -1.663, "slab_gap_eV": 4.202, "highest_filled_state_shares": {"O": 0.93, "Si": 0.0, "Hf": 0.03, "Th": 0.03, "Ge": 0.0}, "lowest_empty_state_shares": {"O": 0.39, "Si": 0.0, "Hf": 0.61, "Th": 0.0, "Ge": 0.0}, "threshold_shift_V": -0.017, "largest_force_left_eV_per_angstrom": 0.114, "dopants": {"Ge": {"effective_coordination_number": 3.98, "oxygen_bond_angstrom": 1.765, "share_of_its_oxygens_on_Si": 0.12, "share_of_its_oxygens_on_Hf": 0.5}, "Th": {"effective_coordination_number": 5.69, "oxygen_bond_angstrom": 2.342, "share_of_its_oxygens_on_Si": 0.36, "share_of_its_oxygens_on_Hf": 0.48}}, "Si_O_Si_bridges": 43, "oxygens_on_one_Si": 10, "O_O_bonds": 0}, "structure_from_the_learned_potentials": {"cell_angstrom": [10.5, 10.5, 30.0], "elements": "O O Si O O Si O Si Si O O O Si O O O O O O O O O O Si O O O O O Si Si O Si Si O O O O Si O O O O Si Si O Si Si Si O O Si Si O Si O O O Si O O O Si O Si O O Si O O O Si O O Hf O O O Hf O Hf O O O O O O Hf O O Hf O O O O O Hf O Hf O Hf O Hf O Hf Hf O Hf Hf Hf O Hf O O Hf O O Hf O Hf O Hf O O O O O O O O Hf Hf O Hf O O O O Hf O Hf O O O O Th O O Th Th O O O O O O O Th Ge O O O O Th O Ge Th O", "tags": "101110010000011110111100011001100101111000100010100000101101001000011010121221211211122112111121122211222212222121212122112212211112111222211212111111111111111111111111", "positions_angstrom": [[6.91, 8.122, 11.633], [4.267, 9.809, 8.956], [3.145, 0.914, 12.195], [10.398, 2.89, 13.9], [1.941, 1.809, 12.812], [1.011, 0.326, 6.909], [6.202, 9.382, 7.036], [8.567, 0.394, 11.926], [4.406, 6.244, 7.378], [1.91, 1.123, 5.808], [3.037, 5.492, 7.769], [6.726, 3.792, 5.348], [10.164, 8.204, 6.796], [1.11, 6.364, 10.196], [0.325, 0.16, 14.234], [7.709, 0.877, 19.83], [8.433, 3.878, 11.626], [7.624, 4.59, 7.766], [1.96, 9.094, 10.354], [7.786, 7.134, 13.909], [4.593, 1.345, 12.714], [3.004, 0.917, 10.552], [8.337, 10.475, 8.027], [10.288, 6.881, 9.338], [7.386, 8.302, 9.075], [1.957, 4.008, 9.564], [3.335, 5.233, 11.544], [5.408, 3.419, 7.63], [9.9, 5.67, 8.332], [2.246, 8.63, 11.876], [6.45, 7.649, 13.108], [10.489, 1.35, 7.615], [3.357, 1.663, 6.334], [1.856, 5.035, 10.833], [8.288, 2.269, 6.695], [1.023, 4.493, 12.122], [0.923, 8.112, 12.634], [3.407, 6.6, 14.068], [8.048, 8.312, 10.529], [9.252, 4.658, 5.844], [2.946, 2.609, 7.616], [0.332, 9.541, 6.183], [3.567, 7.7, 11.751], [2.288, 4.052, 7.944], [7.985, 3.82, 6.376], [8.599, 2.178, 9.33], [7.783, 2.817, 10.6], [4.647, 9.438, 7.415], [2.776, 10.196, 9.499], [0.233, 6.815, 6.162], [1.908, 10.267, 8.134], [6.268, 4.406, 8.62], [8.918, 1.454, 7.933], [4.84, 5.424, 6.012], [0.679, 4.333, 13.704], [10.433, 8.205, 8.411], [2.824, 9.896, 12.747], [6.492, 3.652, 10.018], [7.622, 9.087, 7.69], [9.166, 7.134, 10.501], [4.16, 0.255, 6.562], [5.475, 5.844, 8.586], [0.428, 1.458, 13.292], [4.175, 7.852, 7.168], [10.364, 5.351, 6.8], [8.543, 8.26, 6.637], [1.026, 4.237, 6.943], [3.943, 6.356, 12.573], [5.625, 8.725, 13.966], [4.233, 2.712, 5.418], [7.406, 1.482, 11.505], [5.255, 3.833, 6.034], [2.664, 7.425, 17.568], [6.635, 0.782, 24.591], [6.63, 2.467, 20.473], [6.638, 4.281, 24.601], [1.384, 0.779, 24.592], [5.488, 0.82, 21.069], [2.679, 9.522, 24.223], [2.082, 2.166, 16.755], [6.864, 5.78, 20.427], [9.405, 2.529, 22.832], [7.982, 2.715, 17.56], [0.437, 6.15, 18.842], [5.518, 4.316, 20.935], [9.076, 7.781, 24.644], [6.683, 6.028, 22.64], [4.172, 4.283, 19.05], [5.34, 2.572, 16.093], [6.68, 9.531, 22.634], [1.496, 6.286, 20.55], [0.171, 0.72, 21.102], [0.38, 9.267, 18.646], [5.87, 7.696, 20.79], [6.684, 2.538, 22.638], [0.204, 7.8, 21.05], [9.7, 4.376, 18.872], [1.432, 6.025, 22.64], [2.682, 2.525, 24.225], [6.636, 7.782, 24.593], [6.417, 9.656, 20.303], [8.036, 3.976, 20.261], [7.931, 9.528, 24.218], [4.152, 9.524, 22.832], [0.018, 0.779, 23.118], [7.932, 2.527, 24.222], [5.631, 5.966, 18.78], [7.932, 6.028, 24.225], [2.68, 6.023, 24.227], [0.017, 7.778, 23.119], [3.825, 7.775, 24.65], [0.993, 0.71, 17.65], [3.83, 4.274, 24.652], [2.66, 8.202, 20.266], [5.266, 7.776, 23.122], [2.077, 0.717, 19.452], [4.154, 6.026, 22.839], [8.09, 0.539, 17.834], [1.383, 7.775, 24.595], [0.02, 4.279, 23.122], [3.338, 5.92, 19.908], [1.208, 9.548, 20.489], [9.076, 0.776, 24.643], [9.403, 9.529, 22.826], [7.455, 2.781, 14.575], [3.824, 0.77, 24.645], [1.434, 2.535, 22.638], [9.731, 0.323, 16.839], [0.348, 4.38, 20.757], [2.916, 3.242, 20.07], [4.148, 7.63, 18.907], [5.271, 4.278, 23.126], [1.167, 8.092, 15.542], [1.24, 2.379, 20.484], [5.151, 7.9, 16.993], [4.156, 2.528, 22.838], [1.43, 9.526, 22.636], [9.08, 4.276, 24.646], [5.266, 0.776, 23.12], [7.544, 9.105, 18.642], [0.629, 7.687, 17.482], [1.387, 4.278, 24.6], [7.186, 5.021, 15.996], [9.404, 6.028, 22.836], [6.606, 0.319, 16.602], [8.005, 4.766, 13.583], [9.986, 1.162, 11.991], [0.025, 2.444, 18.883], [9.977, 8.6, 14.242], [3.495, 8.392, 15.437], [4.291, 0.077, 15.362], [1.87, 4.351, 14.804], [8.126, 10.229, 13.343], [2.487, 10.064, 17.034], [8.771, 9.722, 10.833], [8.268, 6.055, 18.917], [10.023, 5.444, 14.021], [7.266, 7.13, 17.173], [6.945, 3.266, 16.246], [9.313, 7.712, 16.472], [5.606, 6.23, 12.775], [0.16, 4.374, 17.045], [5.4, 2.612, 18.87], [6.064, 0.708, 14.241], [3.165, 4.502, 17.367], [1.765, 3.899, 16.509], [4.33, 0.923, 17.44], [4.841, 9.61, 19.066]]}, "structure_after_r2SCAN": {"cell_angstrom": [10.5, 10.5, 30.0], "elements": "O O Si O O Si O Si Si O O O Si O O O O O O O O O O Si O O O O O Si Si O Si Si O O O O Si O O O O Si Si O Si Si Si O O Si Si O Si O O O Si O O O Si O Si O O Si O O O Si O O Hf O O O Hf O Hf O O O O O O Hf O O Hf O O O O O Hf O Hf O Hf O Hf O Hf Hf O Hf Hf Hf O Hf O O Hf O O Hf O Hf O Hf O O O O O O O O Hf Hf O Hf O O O O Hf O Hf O O O O Th O O Th Th O O O O O O O Th Ge O O O O Th O Ge Th O", "tags": "101110010000011110111100011001100101111000100010100000101101001000011010121221211211122112111121122211222212222121212122112212211112111222211212111111111111111111111111", "positions_angstrom": [[6.946, 8.075, 11.623], [4.267, 9.809, 8.956], [3.085, 0.99, 12.119], [10.286, 2.928, 13.805], [1.869, 1.858, 12.743], [1.011, 0.326, 6.909], [6.202, 9.382, 7.036], [8.544, 0.382, 11.868], [4.406, 6.244, 7.378], [1.91, 1.123, 5.808], [3.037, 5.492, 7.769], [6.726, 3.792, 5.348], [10.164, 8.204, 6.796], [1.131, 6.387, 10.151], [0.297, 0.184, 14.155], [7.557, 0.81, 19.615], [8.409, 3.836, 11.594], [7.624, 4.59, 7.766], [1.985, 9.079, 10.312], [7.649, 7.107, 13.982], [4.524, 1.482, 12.6], [2.938, 0.965, 10.485], [8.337, 10.475, 8.027], [10.288, 6.881, 9.338], [7.386, 8.302, 9.075], [1.926, 3.988, 9.538], [3.312, 5.219, 11.471], [5.408, 3.419, 7.63], [9.9, 5.67, 8.332], [2.262, 8.654, 11.836], [6.389, 7.605, 13.062], [10.489, 1.35, 7.615], [3.357, 1.663, 6.334], [1.834, 5.037, 10.773], [8.288, 2.269, 6.695], [0.957, 4.49, 12.012], [0.948, 8.139, 12.592], [3.405, 6.485, 14.021], [8.063, 8.292, 10.51], [9.252, 4.658, 5.844], [2.946, 2.609, 7.616], [0.332, 9.541, 6.183], [3.572, 7.7, 11.766], [2.288, 4.052, 7.944], [7.985, 3.82, 6.376], [8.599, 2.178, 9.33], [7.751, 2.79, 10.573], [4.647, 9.438, 7.415], [2.775, 10.207, 9.48], [0.233, 6.815, 6.162], [1.908, 10.267, 8.134], [6.268, 4.406, 8.62], [8.918, 1.454, 7.933], [4.84, 5.424, 6.012], [0.579, 4.367, 13.576], [10.433, 8.205, 8.411], [2.842, 9.948, 12.664], [6.461, 3.629, 10.007], [7.622, 9.087, 7.69], [9.166, 7.107, 10.501], [4.16, 0.255, 6.562], [5.475, 5.844, 8.586], [0.366, 1.489, 13.229], [4.175, 7.852, 7.168], [10.364, 5.351, 6.8], [8.543, 8.26, 6.637], [1.026, 4.237, 6.943], [3.918, 6.308, 12.52], [5.531, 8.707, 13.836], [4.233, 2.712, 5.418], [7.352, 1.433, 11.443], [5.255, 3.833, 6.034], [2.528, 7.438, 17.404], [6.486, 0.745, 24.33], [6.499, 2.423, 20.213], [6.489, 4.245, 24.34], [1.235, 0.743, 24.331], [5.329, 0.797, 20.815], [2.53, 9.486, 23.962], [1.918, 2.147, 16.534], [6.73, 5.742, 20.169], [9.256, 2.493, 22.571], [7.83, 2.634, 17.412], [0.325, 6.087, 18.62], [5.383, 4.279, 20.69], [8.928, 7.745, 24.383], [6.534, 5.992, 22.379], [4.042, 4.267, 18.845], [5.17, 2.556, 15.9], [6.531, 9.495, 22.373], [1.37, 6.26, 20.313], [0.028, 0.678, 20.846], [0.238, 9.239, 18.411], [5.693, 7.658, 20.551], [6.535, 2.502, 22.377], [0.064, 7.771, 20.792], [9.556, 4.339, 18.656], [1.283, 5.989, 22.379], [2.533, 2.489, 23.965], [6.487, 7.746, 24.332], [6.26, 9.62, 20.067], [7.894, 3.942, 20.034], [7.782, 9.492, 23.957], [4.003, 9.488, 22.571], [-0.131, 0.743, 22.857], [7.783, 2.491, 23.961], [5.508, 5.927, 18.537], [7.783, 5.992, 23.964], [2.532, 5.987, 23.966], [-0.132, 7.742, 22.858], [3.676, 7.739, 24.389], [0.816, 0.678, 17.393], [3.681, 4.237, 24.391], [2.53, 8.164, 20.069], [5.117, 7.739, 22.861], [1.942, 0.686, 19.199], [4.005, 5.99, 22.578], [7.953, 0.453, 17.625], [1.235, 7.739, 24.334], [-0.128, 4.242, 22.861], [3.22, 5.895, 19.704], [1.085, 9.518, 20.23], [8.927, 0.74, 24.382], [9.254, 9.493, 22.566], [7.348, 2.696, 14.458], [3.675, 0.734, 24.384], [1.285, 2.499, 22.378], [9.565, 0.243, 16.59], [0.197, 4.334, 20.52], [2.775, 3.204, 19.829], [4.033, 7.597, 18.703], [5.122, 4.242, 22.865], [1.058, 8.0, 15.383], [1.097, 2.335, 20.223], [5.014, 7.862, 16.785], [4.008, 2.492, 22.578], [1.281, 9.49, 22.375], [8.931, 4.24, 24.385], [5.117, 0.74, 22.859], [7.377, 9.033, 18.409], [0.49, 7.628, 17.291], [1.238, 4.242, 24.339], [7.051, 4.933, 15.867], [9.255, 5.992, 22.575], [6.498, 0.3, 16.378], [7.918, 4.713, 13.543], [9.936, 1.183, 11.92], [-0.12, 2.394, 18.63], [9.881, 8.597, 14.126], [3.344, 8.378, 15.261], [4.187, 0.042, 15.198], [1.788, 4.364, 14.643], [8.095, 10.206, 13.275], [2.328, 10.062, 16.8], [8.798, 9.696, 10.802], [8.139, 6.016, 18.668], [9.942, 5.499, 13.874], [7.124, 7.104, 16.911], [6.783, 3.184, 16.116], [9.186, 7.76, 16.288], [5.588, 6.182, 12.682], [0.002, 4.341, 16.82], [5.262, 2.594, 18.631], [5.961, 0.668, 14.074], [3.008, 4.481, 17.191], [1.623, 3.881, 16.322], [4.139, 0.917, 17.241], [4.688, 9.59, 18.839]]}, "run_times": ["melt and quench of 2 cells with the learned potential PET-MAD, 64 runs (168 atoms): 3,576 to 6,918 s each on 4 vCPUs (AMD EPYC, Intel Xeon).", "r²SCAN relaxation, 127 runs (168 atoms): 183 to 1,219 s each on 16 vCPUs (AMD EPYC, Intel Xeon).", "HSE06 single point, 4 runs (168 atoms): 518 to 1,259 s each on 16 vCPUs (AMD EPYC, Intel Xeon)."]}